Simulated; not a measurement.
{"formula": "CoSn2O5", "space_group": "Cmcm", "property": "band gap and magnetic moments under pressure", "method": {"name": "r²SCAN+U (U = 2.3 eV on Co), from cells of slightly less and more volume with the shape and atoms relaxed, at 0 K", "program": "dft", "known_error": "In our tests of r²SCAN on nine mostly stiff crystals without moments, the gap's dE/d ln V was on average 1.0 eV from the measured one and its dE/dP 7 meV per GPa, though a soft crystal's error per GPa can be many times that, and those tests say nothing of a magnet's slopes."}, "notes": ["The slopes leave out spin–orbit coupling, which can change them.", "The remaining notes are on the crystal's structure and ground state.", "In our tests on oxides, the gap in r²SCAN with a U missed measured ones by 0.5 eV on average, and was about as often too wide as too narrow.", "r²SCAN+U can choose the wrong magnetic order, or give one to a crystal that really has none."], "structure": {"cell": {"a": 3.937, "b": 10.351, "c": 10.255}, "sites": [["Co", "4c", 0, 0.1862, 0.25], ["Sn", "8f", 0, 0.1363, 0.5668], ["O", "4c", 0, 0.777, 0.25], ["O", "8f", 0, 0.0515, 0.1137], ["O", "8f", 0, 0.3059, 0.0628]], "relaxed_in": "r²SCAN+U (U = 2.3 eV on Co)", "starting_structure": "a calculated one from the Open Quantum Materials Database"}, "values": {"gap_slope_with_pressure_meV_per_GPa": 20.8, "gap_slope_with_log_volume_eV": -3.35, "least_direct_gap_slope_with_log_volume_eV": -3.87, "log_moment_slope_with_log_volume": 0.03, "hydrostatic_bulk_modulus_GPa": 162}, "ground_state": {"method": "r²SCAN+U", "program": "dft", "energy_above_hull_meV_per_atom": 49, "band_gap_eV": 1.53, "band_gap_with_spin_orbit_eV": 1.53, "magnetic_order": "antiferromagnetic"}, "notes_on_the_results": {"notes": ["With 2% less and more volume (steps of 0.02 in ln V), and the shape and atoms relaxed, in the same magnetic order, the pressure changes by +3.38 and −3.08 GPa, which is a bulk modulus of 162 GPa. Each 1% of volume changes a by 0.34%, b by 0.30% and c by 0.35%.", "The r²SCAN+U gap changes by +68 meV when squeezed and by −66 meV when stretched, so dE/d ln V is −3.35 eV and dE/dP is 20.8 meV per GPa.", "The least direct gap changes by +78 meV when squeezed and by −77 meV when stretched, so its dE/d ln V is −3.87 eV and its dE/dP is 23.9 meV per GPa.", "The integral of the spin density's size, which is 0.37 μB per atom, changes by −0.07% when squeezed and by +0.06% when stretched, so d ln m/d ln V is 0.03."]}, "run_times": {"this_property": ["r²SCAN+U relaxation in a fixed cell, 7 runs (32 atoms, 108 k-points, spin-polarised): from 50 s (2 steps) to 90 s (4 steps) on 16 vCPUs (AMD EPYC), summing to 8.7 min.", "r²SCAN+U single point with band energies, 3 runs (32 atoms, 108 k-points, bands at 38 k-points, spin-polarised): 41 to 44 s each on 16 vCPUs (AMD EPYC), summing to 2.1 min.", "Together these used 2.9 vCPU-hours."]}}